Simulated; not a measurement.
{"reaction": "[Mn(H₂O)₆]²⁺ + C₂H₂N₃⁻ ⇌ [Mn(C₂H₂N₃)(H₂O)₅]⁺ + H₂O", "what": "Binding of C₂H₂N₃⁻, to give Mn(II) with 1 × 1,2,4-triazole, at a net charge of +1", "ligand": {"name": "1,2,4-triazole", "as_a_neutral_molecule": "C₂H₃N₃", "SMILES_without_its_movable_protons,_and_with_its_donors_numbered": "c1[n:3]c[n-:1][n:2]1"}, "about": "An equilibrium in water at 25 °C and infinite dilution, of the sort that decides what wet etches, cleans and polishes dissolve and keep in solution. A complex here has one central atom, and is given in its lowest form found, with whatever number of bound waters that has. Ions and ligands are crossed to fill series, so many of these species would really precipitate, polymerise or react further, or form too slowly to be seen, and none of that is considered.", "series": ["Binding of C₂H₂N₃⁻, to give M(II) with 1 × 1,2,4-triazole, at a net charge of +1", "Binding of L, with a charge of −1, to give Mn(II) with 1 × L, at a net charge of +1", "Binding of C₂H₂N₃⁻, to give Mn(II) with n × 1,2,4-triazole, at a net charge of +2 − n"], "method": {"solvent": "There are two models of the water, both inside a continuum. The fuller one gives each solute 12 explicit outer waters, beyond any that are bound to its centre. The other has no outer waters. The continuum has no hydrogen bonds, and hydrates small or highly charged ions too weakly, so without outer waters a reaction that neutralises charge is often too favourable by many powers of ten.", "structures": "The learned potential OrbMol-v2, with a cheap continuum and corrections from DFT, searched the number of bound waters, the donors, the protons' places, the shape and the conformation. The lowest forms were then relaxed in B3LYP-D4 by PySCF, in C-PCM water with SMD's radii, with def2-SVP on H to F, def2-TZVP on heavier atoms (less the main groups' f functions), and diffuse functions on N, chalcogens and halogens. They were ranked by their free energy in ωB97M-V, the main method, less 8 kJ/mol for each bound water, which is our estimate of its gain from outer waters. The lowest was given outer waters, as were any close second and any likely form with one or two more bound waters, which may last only among outer ones. The lowest of those was then taken, by that method and the potential's vibrations, or by DFT's own where those were in doubt. It's used in every method. The model with no outer waters uses the form from which that cluster was begun, which needn't be its own lowest. Except under its clusters, a species is described below as it is with no outer waters.", "outer_waters": "The learned potential searched about 250 arrangements of the outer waters on that form, and B3LYP-D4 relaxed the whole of the likeliest cluster in which the solute keeps its protons and ligands. Its vibrations are from one-sided differences of DFT's forces, less the potential's estimate of their anharmonic error. A solute X has the chemical potential of X(H₂O)₁₂, less that of (H₂O)₁₂ at a twelfth of the liquid's concentration. One minimum so stands for the liquid's many arrangements. Bound waters may come off as it relaxes, which leaves more than 12 outer ones, and those further ones are subtracted at water's own chemical potential. The solute's conformation isn't searched again among the waters, so it may keep an inner hydrogen bond that they would really open. A free ligand, or an ion with only water's ligands, usually has the mean of two or three independent searches. Any CCSD(T) value with outer waters is ωB97M-V's, plus what CCSD(T) changes in the reaction without them, in which each proton is for this counted as H₃O⁺ less H₂O. There is none if a species has another form among the waters.", "free_energies": "All methods share the terms for nuclear motion: a rigid rotor with B3LYP-D4's unscaled harmonic vibrations, from differences of its forces, with Grimme's free-rotor entropy for modes under about 100 cm⁻¹. Small imaginary wavenumbers, which waters' nearly free turns often give, count as real. The terms include the spin's multiplicity and the symmetry number, which for a complex and its clusters is that of its donors on the nearest ideal polyhedron, halved if it's chiral and its ligand isn't. A linear complex has the whole molecule's, if that is larger. Other forms, conformers and orbital degeneracy aren't counted. Solutes are at 1 mol/L, and water is the pure liquid.", "energies": "Final energies are single points by PySCF, in the def2-TZVPD basis with density fitting, in SMD's continuum of water at 25 °C, with SMD18's radii for Br and I and at least 2 Å for each metal. Elements past Kr have def2's scalar-relativistic core potentials, and there is no other relativity, no spin–orbit coupling and no counterpoise correction. The second continuum is C-PCM, with 1.2 times the van der Waals radii (1.32 Å for H, and at least 2.4 Å for metals) and no surface tensions. The values in a vacuum are on the same structures. There most ions with two or more negative charges don't bind their last electrons, which only the basis holds in. Open shells are unrestricted. Several fillings of the centre's open shell were tried where its levels lie close.", "water": "With outer waters, a water molecule's chemical potential is the step from (H₂O)₁₂ to (H₂O)₁₃, by the means of about 16 searches of each. Without them, it's that of one molecule in the continuum, at 55.34 mol/L.", "properties": "Charges, spins and Wiberg's bond orders are of ωB97M-V's orbitals in SMD, in intrinsic atomic orbitals that are built on the free atoms' Hartree–Fock orbitals. The frontier levels are that calculation's too, where the lowest empty one is often a diffuse state, and the dipole is about the centre of mass.", "tests": "Of 464 species that were searched again with twice the starts, 13 came out over 14 kJ/mol lower with outer waters, which is 2.5 powers of ten in a constant, and 13 as much higher. The largest fall was 25 kJ/mol. Of 925 searches of outer waters on ions that had several, 1 ended over 25 kJ/mol above their middle one, or the lower of two. Such a stray is left out, but wouldn't be noticed in a complex with a ligand, which nearly always has only one. In 189 reactions with no outer waters, ωB97M-V/def2-QZVPPD was 2.9 kJ/mol from the main method on average (4.2% of their free energies' mean size). In 189 reactions with no outer waters, ωB97M-V by Psi4 was 0.9 kJ/mol from the main method on average (1.3% of their free energies' mean size).", "runs": "The runs below include those on rival forms, whose warnings needn't apply to the forms that are used."}, "results": [{"model": "with 12 outer waters", "equation": "[Mn(H₂O)₆]²⁺ + C₂H₂N₃⁻ ⇌ [Mn(C₂H₂N₃)(H₂O)₅]⁺ + H₂O", "known_error": "Against 553 binding constants that were measured, or follow from measured constants, ωB97M-V's values with 12 outer waters were 2.5 powers of ten off on average (50% of their mean size), with a mean error of +1.8. The other methods' average misses were: PBE0-D3(BJ) 3.3, r²SCAN-D4 2.9, CCSD(T) 2.5 (on 131). Between like-charged cases that differ only in the ion or the ligand, the 2741 changes were off by 67% of their measured mean size, and 92% of the 1754 of a power of ten or more had the right sign. Within one oxidation state, the 2708 changes were off by 67% of their measured mean size, and 92% of the 1736 of a power of ten or more had the right sign. The check of ωB97M-V, whose marks were 2 powers of ten, 50% and 85%, was missed. For the 270 with a ligand that we class, like this one, as binding by one donor, the mean error was +0.3, with a standard deviation of 1.9. For the 137 with this case's charges, the mean error was +1.3, with a standard deviation of 2.0. For the 22 with this ion, the mean error was +1.9, with a standard deviation of 3.3. Too few have this ligand to give an error for those.", "scatter": "Independent searches of one solute's outer waters scatter by about 6 kJ/mol, which here is a standard deviation of about 1.4 in the value.", "log₁₀ K of binding": {"ωB97M-V": 3.6, "PBE0-D3(BJ)": 4.0, "r²SCAN-D4": 3.8}, "agreement": "The 3 methods agree in sign, and span 0.4, or 11% of ωB97M-V's value. They share the structures and the model of the water, whose errors aren't in that spread."}, {"model": "with no outer waters", "equation": "[Mn(H₂O)₆]²⁺ + C₂H₂N₃⁻ ⇌ [Mn(C₂H₂N₃)(H₂O)₅]⁺ + H₂O", "known_error": "Against 553 binding constants that were measured, or follow from measured constants, ωB97M-V's values with no outer waters were 9.3 powers of ten off on average (185% of their mean size), with a mean error of +9.3. The other methods' average misses were: PBE0-D3(BJ) 10.0, r²SCAN-D4 10.1, LC-ωPBE-D3(BJ) 10.4, CCSD(T) 9.1 (on 188). Between like-charged cases that differ only in the ion or the ligand, the 2741 changes were off by 121% of their measured mean size, and 93% of the 1754 of a power of ten or more had the right sign. Within one oxidation state, the 2708 changes were off by 120% of their measured mean size, and 93% of the 1736 of a power of ten or more had the right sign. The check of ωB97M-V, whose marks were 2 powers of ten, 50% and 85%, was missed. For the 270 with a ligand that we class, like this one, as binding by one donor, the mean error was +6.9, with a standard deviation of 5.1. For the 137 with this case's charges, the mean error was +7.7, with a standard deviation of 4.2. For the 22 with this ion, the mean error was +7.7, with a standard deviation of 5.3. Too few have this ligand to give an error for those.", "log₁₀ K of binding": {"ωB97M-V": 7.8, "PBE0-D3(BJ)": 9.0, "r²SCAN-D4": 8.7, "LC-ωPBE-D3(BJ)": 9.0}, "agreement": "The 4 methods agree in sign, and span 1.2, or 15% of ωB97M-V's value. They share the structures and the model of the water, whose errors aren't in that spread.", "in_another_continuum": {"ωB97M-V in C-PCM": 10.9}}], "free_energy's_parts_kJ_per_mol": {"ωB97M-V energy in a vacuum": -829.9, "ωB97M-V SMD solvation": 767.1, "B3LYP-D4 nuclear motion, with spin and symmetry": 18.0, "total with no outer waters": -44.8, "ωB97M-V change to the model with outer waters": 24.1, "total with 12 outer waters": -20.6}, "species": [{"species": "[Mn(H₂O)₆]²⁺", "spin": "sextet", "spins_tried": ["sextet"], "ωB97M-V_⟨S²⟩": 8.752, "coordination_number": 6, "shape": "octahedral", "bonds_to_the_centre": [{"donor": "H₂O", "B3LYP-D4_lengths_Å": [2.21, 2.212, 2.213, 2.213, 2.215, 2.215], "ωB97M-V_bond_orders": [0.15, 0.15, 0.15, 0.15, 0.15, 0.15]}], "ωB97M-V_charges_e": {"Mn": 1.48, "H₂O, on average": 0.09}, "ωB97M-V_spin_on_the_centre": 4.81, "most_positive_proton": {"on": "O", "ωB97M-V_charge_e": 0.435, "B3LYP-D4_bond_length_Å": 0.971}, "ωB97M-V_levels_eV": {"highest filled": -10.016, "lowest empty": 0.285}, "ωB97M-V_dipole_D": 3.4, "ωB97M-V_SMD_solvation_energy_kJ_per_mol": -900.8, "B3LYP-D4_zero_point_energy_kJ_per_mol": 376.2, "symmetry_number": 24, "searched": {"relaxations by the learned potential": 264, "constitutions ranked by DFT": 10, "forms that DFT began to relax": 6}, "other_forms": [{"form": "[Mn(H₂O)₇]²⁺", "spin": "sextet", "shape": "capped trigonal prismatic", "donors": {"H₂O": 7}, "free_energy_above_it_with_no_outer_waters_kJ_per_mol": {"ωB97M-V": 15.7, "PBE0-D3(BJ)": 20.6, "r²SCAN-D4": 13.2, "LC-ωPBE-D3(BJ)": 22.6}}, {"form": "[Mn(H₂O)₅]²⁺", "spin": "sextet", "shape": "trigonal bipyramidal", "donors": {"H₂O": 5}, "free_energy_above_it_with_no_outer_waters_kJ_per_mol": {"ωB97M-V": 18.7, "PBE0-D3(BJ)": 15.2, "r²SCAN-D4": 19.7, "LC-ωPBE-D3(BJ)": 13.6}}], "forms_compared_with_outer_waters": {"about": "Each is from its own search, and as DFT left it. Their free energies are by ωB97M-V and the learned potential's vibrations, and are unsure by about 10 kJ/mol. ", "forms": [{"form": "[Mn(H₂O)₆]²⁺", "spin": "sextet", "shape": "octahedral", "donors": {"H₂O": 6}, "free_energy_kJ_per_mol": 0}, {"form": "[Mn(H₂O)₇]²⁺", "spin": "sextet", "shape": "capped trigonal prismatic", "donors": {"H₂O": 7}, "free_energy_kJ_per_mol": 14}]}, "its_clusters_with_outer_waters": [{"hydrogen_bonds_given_to_the_outer_waters": 12, "hydrogen_bonds_taken_from_them": 3, "ωB97M-V_charge_on_them_e": 0.6, "B3LYP-D4_bonds_to_the_centre_Å": {"H₂O": [2.188, 2.193, 2.224, 2.242, 2.256, 2.274]}, "ωB97M-V_chemical_potential_less_that_with_no_outer_waters_kJ_per_mol": -12.7}, {"hydrogen_bonds_given_to_the_outer_waters": 12, "hydrogen_bonds_taken_from_them": 4, "ωB97M-V_charge_on_them_e": 0.56, "B3LYP-D4_bonds_to_the_centre_Å": {"H₂O": [2.191, 2.219, 2.229, 2.239, 2.254, 2.256]}, "ωB97M-V_chemical_potential_less_that_with_no_outer_waters_kJ_per_mol": -19.8}]}, {"species": "C₂H₂N₃⁻", "spin": "singlet", "ωB97M-V_most_negative_donor's_charge_e": -0.59, "ωB97M-V_levels_eV": {"highest filled": -8.718, "lowest empty": 1.542}, "ωB97M-V_dipole_D": 2.23, "ωB97M-V_SMD_solvation_energy_kJ_per_mol": -270.0, "B3LYP-D4_zero_point_energy_kJ_per_mol": 122.0, "symmetry_number": 2, "searched": {"relaxations by the learned potential": 132, "constitutions ranked by DFT": 1, "forms that DFT began to relax": 1}, "its_clusters_with_outer_waters": [{"hydrogen_bonds_given_to_the_outer_waters": 0, "hydrogen_bonds_taken_from_them": 5, "ωB97M-V_charge_on_them_e": -0.41, "ωB97M-V_chemical_potential_less_that_with_no_outer_waters_kJ_per_mol": -3.3}, {"hydrogen_bonds_given_to_the_outer_waters": 0, "hydrogen_bonds_taken_from_them": 5, "ωB97M-V_charge_on_them_e": -0.39, "ωB97M-V_chemical_potential_less_that_with_no_outer_waters_kJ_per_mol": -5.6}, {"hydrogen_bonds_given_to_the_outer_waters": 0, "hydrogen_bonds_taken_from_them": 5, "ωB97M-V_charge_on_them_e": -0.4, "ωB97M-V_chemical_potential_less_that_with_no_outer_waters_kJ_per_mol": -9.1}]}, {"species": "[Mn(C₂H₂N₃)(H₂O)₅]⁺", "spin": "sextet", "spins_tried": ["sextet"], "ωB97M-V_⟨S²⟩": 8.752, "coordination_number": 6, "shape": "octahedral", "opposite_each_other": ["H₂O and H₂O", "H₂O and H₂O", "H₂O and ring N (like atom 1) of C₂H₂N₃"], "bonds_to_the_centre": [{"donor": "ring N (like atom 1) of C₂H₂N₃", "B3LYP-D4_lengths_Å": [2.159], "ωB97M-V_bond_orders": [0.23]}, {"donor": "H₂O", "B3LYP-D4_lengths_Å": [2.222, 2.232, 2.242, 2.245, 2.268], "ωB97M-V_bond_orders": [0.15, 0.14, 0.14, 0.14, 0.14]}], "ωB97M-V_charges_e": {"Mn": 1.45, "C₂H₂N₃": -0.76, "H₂O, on average": 0.06}, "ωB97M-V_spin_on_the_centre": 4.8, "most_positive_proton": {"on": "O", "ωB97M-V_charge_e": 0.434, "B3LYP-D4_bond_length_Å": 0.971}, "ωB97M-V_levels_eV": {"highest filled": -9.182, "lowest empty": 0.442}, "ωB97M-V_dipole_D": 18.22, "ωB97M-V_SMD_solvation_energy_kJ_per_mol": -372.9, "B3LYP-D4_zero_point_energy_kJ_per_mol": 442.4, "symmetry_number": 4, "searched": {"relaxations by the learned potential": 528, "constitutions ranked by DFT": 65, "forms that DFT began to relax": 11}, "other_forms": [{"form": "[Mn(C₂H₂N₃)(H₂O)₄]⁺", "spin": "sextet", "shape": "trigonal bipyramidal", "donors": {"ring N (like atom 1) of C₂H₂N₃": 1, "H₂O": 4}, "free_energy_above_it_with_no_outer_waters_kJ_per_mol": {"ωB97M-V": 12.2, "PBE0-D3(BJ)": 8.2, "r²SCAN-D4": 12.1, "LC-ωPBE-D3(BJ)": 6.8}}, {"form": "[Mn(C₂H₃N₃)(OH)(H₂O)₃]⁺", "spin": "sextet", "shape": "trigonal bipyramidal", "donors": {"ring N (like atom 1) of C₂H₃N₃": 1, "H₂O": 3, "OH": 1}, "the_ligands'_movable_protons_are_on": {"ring N (like atom 3)": 1}, "free_energy_above_it_with_no_outer_waters_kJ_per_mol": {"ωB97M-V": 28.4, "PBE0-D3(BJ)": 25.5, "r²SCAN-D4": 26.3, "LC-ωPBE-D3(BJ)": 19.1}}], "B3LYP-D4_harmonic_wavenumbers_cm⁻¹": "9 40 45 49 68 78 80 83 92 97 102 108 115 134 159 189 206 221 272 275 278 294 313 322 330 332 389 476 477 489 492 521 675 703 888 893 918 993 1030 1087 1185 1214 1314 1330 1424 1528 1572 1574 1575 1578 1588 3131 3238 3244 3753 3754 3754 3756 3805 3829 3830 3832 3832", "B3LYP-D4_atoms_Å": "Mn 0.000 0.000 0.000; C -2.241 3.288 1.308; N -2.213 3.772 0.044; C -1.511 2.829 -0.608; N -1.130 1.829 0.193; N -1.605 2.127 1.441; H -2.731 3.788 2.144; H -1.268 2.857 -1.671; O -0.376 -0.097 2.234; O 0.410 0.100 -2.182; O 1.965 1.035 0.303; O 1.143 -1.910 0.170; O -1.812 -1.223 -0.510; H -0.948 0.724 2.281; H -0.933 -0.830 2.540; H -0.032 -0.549 -2.752; H 1.338 0.108 -2.467; H 2.667 0.524 0.738; H 1.920 1.874 0.789; H 1.060 -2.542 -0.562; H 0.996 -2.429 0.976; H -1.802 -2.157 -0.243; H -2.656 -0.872 -0.184", "its_clusters_with_outer_waters": [{"hydrogen_bonds_given_to_the_outer_waters": 9, "hydrogen_bonds_taken_from_them": 5, "ωB97M-V_charge_on_them_e": 0.39, "B3LYP-D4_bonds_to_the_centre_Å": {"ring N (like atom 1) of C₂H₂N₃": [2.188], "H₂O": [2.214, 2.218, 2.238, 2.284, 2.312]}, "ωB97M-V_chemical_potential_less_that_with_no_outer_waters_kJ_per_mol": -7.2}], "the_first_cluster's_B3LYP-D4_atoms_Å": "Mn 0.000 0.000 0.000; C -2.032 2.761 2.480; N -2.184 3.553 1.400; C -1.613 2.820 0.423; N -1.141 1.654 0.864; N -1.412 1.610 2.208; H -2.376 3.016 3.483; H -1.535 3.128 -0.620; O -0.017 -0.718 2.197; O 0.049 0.489 -2.163; O 1.820 1.239 0.228; O 1.165 -1.868 -0.406; O -1.963 -1.109 -0.364; H -0.552 0.038 2.553; H -0.554 -1.533 2.363; H -0.846 0.364 -2.560; H 0.647 -0.149 -2.620; H 2.714 0.867 0.036; H 1.863 1.617 1.139; H 1.477 -1.842 -1.345; H 1.969 -1.979 0.159; H -1.767 -2.077 -0.345; H -2.558 -0.946 0.411; O 4.258 0.090 -0.317; H 5.027 0.534 0.071; H 4.100 -0.714 0.239; O -1.206 -5.843 -1.618; H -0.411 -6.399 -1.649; H -1.383 -5.622 -2.546; O 2.406 -0.614 3.323; H 1.474 -0.741 3.000; H 2.436 -1.000 4.211; O -3.342 -0.718 1.984; H -2.806 0.048 2.269; H -2.869 -1.496 2.348; O -1.616 -2.898 2.492; H -1.466 -3.560 3.182; H -1.411 -3.336 1.628; O 6.144 -2.538 -3.576; H 5.916 -3.371 -3.133; H 7.048 -2.347 -3.280; O 4.319 -0.505 -3.013; H 4.386 -0.294 -2.053; H 4.980 -1.216 -3.174; O 1.680 2.095 2.855; H 0.711 2.026 2.918; H 2.006 1.235 3.196; O 3.386 -1.981 1.189; H 3.129 -1.566 2.053; H 3.851 -2.803 1.402; O -0.945 -3.605 -0.034; H -1.000 -4.401 -0.614; H -0.077 -3.172 -0.204; O 1.815 -1.434 -3.003; H 1.665 -2.069 -3.718; H 2.763 -1.126 -3.086; O -2.593 0.045 -2.759; H -2.535 -0.465 -1.916; H -2.812 -0.609 -3.440"}], "run_times": ["a search by a learned potential (OrbMol-v2, with a cheap continuum), with single points by B3LYP-D4 in C-PCM water in PySCF, 4 runs (3 to 26 atoms): 18 to 704 s each on 8 vCPUs (AMD EPYC).", "relaxation of the likeliest forms by B3LYP-D4 in C-PCM water, in PySCF, 3 runs (19 to 23 atoms): 229 to 803 s each on 8 vCPUs (AMD EPYC).", "a search by a learned potential (OrbMol-v2, with a cheap continuum), with single points and forces by B3LYP-D4 in C-PCM water in PySCF, 3 runs (22 to 26 atoms): 303 to 771 s each on 8 vCPUs (AMD EPYC, Intel Xeon).", "relaxation of the likeliest forms by B3LYP-D4 in C-PCM water, in PySCF, 2 runs (3 to 7 atoms): 17 to 32 s each on 4 vCPUs (AMD EPYC).", "vibrations by B3LYP-D4 in C-PCM water, in PySCF, 2 runs (3 to 7 atoms): 5 to 80 s each on 4 vCPUs (AMD EPYC).", "def2-TZVPD single points in PySCF, in four functionals in SMD water, and in ωB97M-V also in C-PCM and a vacuum, 12 runs (3 to 23 atoms): 11 to 1,115 s each on 4 vCPUs (AMD EPYC, Intel Xeon).", "vibrations by B3LYP-D4 in C-PCM water, in PySCF, 6 runs (16 to 23 atoms): 174 to 754 s each on 16 vCPUs (AMD EPYC, Intel Xeon).", "a search of outer waters by a learned potential (OrbMol-v2, with a cheap continuum), 8 runs (43 to 59 atoms): 606 to 1,579 s each on 32 vCPUs (AMD EPYC, Intel Xeon).", "relaxation with outer waters by B3LYP-D4 in C-PCM water, in PySCF, 7 runs (43 to 58 atoms): 467 to 1,452 s each on 16 vCPUs (AMD EPYC, Intel Xeon).", "def2-TZVPD single points in PySCF, in three functionals in SMD water, 5 runs (43 to 55 atoms): 516 to 1,376 s each on 16 vCPUs (AMD EPYC, Intel Xeon).", "def2-TZVPD single points in PySCF, in three functionals in SMD water, 3 runs (58 to 59 atoms): 956 to 1,110 s each on 32 vCPUs (AMD EPYC, Intel Xeon).", "vibrations with outer waters by B3LYP-D4 in C-PCM water, in PySCF, 13 runs (43 to 59 atoms): 1,155 to 2,573 s each on 32 vCPUs (AMD EPYC, Intel Xeon).", "relaxation of the likeliest forms by B3LYP-D4 in C-PCM water, in PySCF (26 atoms): 1,075 s on 16 vCPUs (AMD EPYC).", "relaxation with outer waters by B3LYP-D4 in C-PCM water, in PySCF (59 atoms): 813 s on 32 vCPUs (Intel Xeon)."]}